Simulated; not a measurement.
{"formula": "BaCoS2", "space_group": "P-1", "property": "surface energy and band edges", "of": {"face": "(0 0 1)", "termination": "BaCoS2, with BaCoS2 at 2.36 Å beneath it as cut", "pattern": "1 of 2 that end so"}, "method": {"name": "r²SCAN on a slab", "program": "dft", "known_error": "Magnets with a gap are untested, and on ten faces of other crystals ionisation energies were on average 0.8 eV too low in r²SCAN and 0.4 eV off in HSE06, and up to 1.7 and 1.1 too low."}, "notes": ["The slab was started in the crystal's magnetic order, and no other was tried at the face.", "The moments are sizes, for each element's outermost atoms, however deep those lie. Each is within a sphere whose radius is about 0.4 of its atom's shortest bond, so a change in that bond at the face changes the value by that alone.", "The cut breaks 10.2 Ba–S (3.27 Å) and 5.1 Co–S (2.39 Å) bonds per nm², for the two new faces together.", "The slab's atoms weren't shaken in DFT, so any distortion that orders the orbitals at the face may have been missed. In our tests with a U on six faces whose ions have a choice of orbitals, shaking lowered two surface energies, by 12 and 23%.", "The slab is bare and stoichiometric. A learned potential (PET-OMat) chose its cut and starting positions, from which r²SCAN relaxed it, with its middle held. A reconstruction may have been missed.", "The remaining notes are on the crystal's structure and ground state.", "r²SCAN's large moments can open a gap in a chalcogenide or pnictide of Fe, Co or Ni that is really a metal, as FeSe is, though a real gap may also be over twice as wide.", "r²SCAN can choose the wrong magnetic order, or give one to a crystal that really has none."], "values": {"surface_energy_J_per_m2": 0.58, "ionisation_energy_eV": 4.06, "electron_affinity_eV": 3.65, "gap_at_face_eV": 0.4, "tensile_surface_stress_averaged_over_directions_N_per_m": 0.4, "outer_atoms_move_out_from_slab_middle_A": {"S": {"least": -0.1, "greatest": 0.42}, "Ba": -0.08, "Co": -0.24}, "moment_within_spheres_of_topmost_atoms_μB": {"Co": 2.26}, "their_moment_within_spheres_in_the_crystal_μB": {"Co": 2.25}}, "structure": {"cell": {"a": 4.377, "b": 8.952, "c": 9.434, "alpha": 90.14, "beta": 90.11, "gamma": 90.05}, "sites": [["Ba", "2i", 0.2487, 0.2008, 0.3778], ["Ba", "2i", 0.251, 0.1933, 0.8728], ["Co", "2i", 0.2525, 0.5902, 0.368], ["Co", "2i", 0.2529, 0.5902, 0.8808], ["S", "2i", 0.2483, 0.8451, 0.8723], ["S", "2i", 0.2494, 0.8458, 0.377], ["S", "2i", 0.2495, 0.5158, 0.6251], ["S", "2i", 0.2495, 0.5193, 0.1245]], "relaxed_in": "r²SCAN", "starting_structure": "a measured one from the Crystallography Open Database", "slab": {"atoms": 96, "thickness_A": 28.3, "surface_cell": {"a": 8.75, "b": 8.95, "gamma": 90.0}}}, "ground_state": {"method": "r²SCAN", "program": "dft", "energy_above_hull_meV_per_atom": 53, "magnetic_order": "antiferromagnetic"}, "notes_on_the_results": {"notes": ["A calculation of the band edges in HSE06 failed.", "Another cut of this face gives 0.55 J/m².", "The remaining notes are on the crystal's structure and ground state.", "The crystal's structure is within 0.1 Å of space group P2_1/m.", "The crystal's relaxation began in space group Cmme with 8 atoms in the primitive cell, and didn't keep that symmetry."]}, "run_times": {"this_property": ["The learned potential PET-OMat, first guess at the structure, which DFT may not use (32 atoms): 13 s on 4 vCPUs (AMD EPYC).", "The learned potential PET-OMat, screening and relaxations of candidate slabs, 5 runs: from 10 s (at most 96 atoms) to 4.3 min (at most 96 atoms, 12 faces) on 16 vCPUs, summing to 13 min.", "r²SCAN relaxation in a fixed cell, 7 runs (spin-polarised, cell with vacuum): from 2.2 min (64 atoms, 9 k-points, 5 steps) to 4.8 min (64 atoms, 9 k-points, 15 steps) on 16 vCPUs (AMD EPYC), summing to 27 min.", "r²SCAN relaxation in a fixed cell (192 atoms, 3 k-points, spin-polarised, cell with vacuum, 9 steps): 10 min on 32 vCPUs (AMD EPYC).", "r²SCAN single point, 13 runs (spin-polarised): from 42 s (64 atoms, 4 k-points, cell with vacuum) to 7.7 min (128 atoms, 8 k-points, cell with vacuum) on 16 vCPUs (AMD EPYC), summing to 35 min.", "r²SCAN single point (192 atoms, 8 k-points, spin-polarised, cell with vacuum): 17 min on 32 vCPUs (AMD EPYC).", "r²SCAN single point with band energies, 5 runs (spin-polarised): from 18 s (32 atoms, 12 k-points, bands at 1 k-point) to 9.0 min (96 atoms, 16 k-points, bands at 20 k-points, cell with vacuum) on 16 vCPUs (AMD EPYC), summing to 24 min.", "r²SCAN single point with band energies (192 atoms, 8 k-points, bands at 11 k-points, spin-polarised, cell with vacuum): 37 min on 32 vCPUs (AMD EPYC).", "HSE06 single point with band energies (32 atoms, 12 k-points, bands at 3 k-points, spin-polarised): 2.8 min on 32 vCPUs (AMD EPYC).", "HSE06 single point, with its SCF unconverged, 3 runs (64 atoms, 4 k-points, spin-polarised, cell with vacuum): 12 to 15 min each on 32 vCPUs (AMD EPYC), summing to 39 min.", "HSE06 single point, unfinished, 3 runs (64 atoms, 4 k-points, spin-polarised, cell with vacuum): 5.0 h each on 32 vCPUs (AMD EPYC), summing to 15 h.", "Together these used 563 vCPU-hours.", "These runs were for 4 cuts of its faces together."]}}